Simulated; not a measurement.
{"formula": "Ba3TiP3", "space_group": "Cmce", "property": "magnetic ordering temperature, exchange couplings and magnons", "method": {"name": "r²SCAN linear response, with a classical Monte Carlo", "program": "The DFT code and UppASD 6.0.2"}, "notes": ["The spins are turned slightly, with all the electrons free to relax, and the energy is mapped on E = −Σ J e·e over pairs of unit vectors, so a positive J favours parallel spins.", "The Curie–Weiss temperature is much rougher than an ordering temperature, and can have the wrong sign where couplings compete.", "A coupling's neighbours are the number of such pairs that an atom of its first site has, on average."], "caution": "Some of these results are doubtful; see the notes after them.", "values": {"curie_temperature_K": 31, "mean_field_temperature_K": 268, "curie_weiss_temperature_K": 268, "model_keeps_the_order": true, "magnon_bandwidth_meV": 373, "mean_spins_with_what_they_induce_μB": {"Ti": 0.77}, "chief_couplings": [{"pair": "Ti–Ti", "distance_Å": 3.19, "neighbours": 1, "J_meV": 63.7}, {"pair": "Ti–Ti", "distance_Å": 7.3, "neighbours": 2, "J_meV": 2.3}, {"pair": "Ti–Ti", "distance_Å": 7.34, "neighbours": 4, "J_meV": 2.2}, {"pair": "Ti–Ti", "distance_Å": 7.55, "neighbours": 2, "J_meV": -1.3}, {"pair": "Ti–Ti", "distance_Å": 8.0, "neighbours": 4, "J_meV": -1.4}, {"pair": "Ti–Ti", "distance_Å": 10.23, "neighbours": 4, "J_meV": -1.3}]}, "structure": {"cell": {"a": 19.279, "b": 6.841, "c": 12.993}, "sites": [["Ba", "8f", 0, 0.1517, 0.1619], ["Ba", "16g", 0.1773, 0.1786, 0.8671], ["Ti", "8d", 0.4173, 0, 0], ["P", "8f", 0, 0.2078, 0.4102], ["P", "16g", 0.1544, 0.183, 0.6179]], "relaxed_in": "r²SCAN+rVV10", "starting_structure": "a calculated one from the Alexandria database"}, "ground_state": {"method": "r²SCAN+rVV10", "program": "dft", "energy_above_hull_meV_per_atom": 34, "magnetic_order": "ferromagnetic", "kind_of_order_is_decided_in_this_method": false}, "notes_on_the_results": {"notes": ["In this calculation it is a metal.", "All of one atom's couplings add up to: Ti +69.2 meV. The model fades them out between 12 and 24 Å, and each sum is of the faded ones, though the chief couplings are given whole.", "In the model this order is stable against every small turn, so no spiral, canting or other order lies lower.", "Moments this small change their size as they turn, which the model leaves out, so the temperatures may be wrong by a factor of two or more.", "The magnons are from linear spin-wave theory without anisotropy, and the stiffness D of ħω = Dq² is 124 meV Å², the geometric mean of three principal values that run from 19 to 390. That is an exchange stiffness A of 0.18 pJ/m. But the long waves depend too much on distant couplings for that to be given as a value. The higher magnons would be broadened by the electrons' spin flips. The model holds these small moments at a fixed size, so its magnons may be far off.", "The response is on a k-mesh of 108 points, with a smearing of 0.1 eV.", "A metal's distant couplings converge slowly. In our test on 142 metals of up to 16 atoms, by the force theorem, a k-mesh 1.5 times as fine, with the couplings faded out by 36 Å, changed the mean-field temperature by a median 1%. It changed those stiffnesses and magnon speeds that we would give as values by a median 3%, and one in ten by over 14%, and it reversed the order's stability against small turns in 9 of the metals.", "The remaining notes are on the crystal's structure and ground state.", "The magnetic order is undecided, since the lowest states are too close to rank with confidence. DFT often gives a metal weak moments that the real one lacks, so this one's may not be real.", "The ground state's Fermi level lies about 0.3 eV above a gap of about 0.4 eV, with 2 electrons between them for every 28 atoms."]}, "run_times": {"this_property": ["r²SCAN single point (28 atoms, 24 k-points, spin-polarised, light settings): 20 s on 16 vCPUs (Intel Xeon).", "r²SCAN single point with exchange couplings (28 atoms, 108 k-points, spin-polarised): 12 min on 16 vCPUs (Intel Xeon).", "UppASD, classical Heisenberg Monte Carlo temperature scan with the model's ground state and spin waves (4 spins and 538 couplings per cell, supercells of some thousands of spins): 4.7 min on 2 vCPUs (Intel Xeon).", "Together these used 3.5 vCPU-hours."]}}